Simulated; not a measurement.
{"material": "amorphous B₇₇C₁₂Si₆N₅ at 1.938 g/cm³", "nominal_atomic_percent": {"B": 77.0, "C": 12.0, "N": 5.0, "Si": 6.0}, "how_its_cells_were_made": "Learned potentials (NEPs) cooled 6 melts of about 100 atoms (starting temperature 2600 to 2900 K) at 5.8 to 6.4 K/ps, at the stated density. Of several coolings of each, the amorphous one of lowest energy was annealed by the learned potential PET-MAD. The amorphous ones were 6 from NEP89. VASP, in r²SCAN+rVV10 without spin, then relaxed each glass's atoms at 0 K. Springs hindered gas molecules from forming while it was hot. The density is an input. So fast a quench leaves far more dangling bonds than a real film has, and the composition may really crystallise or unmix.", "cells": 6, "density": {"method": "It's an input.", "g_per_cm3": 1.94}, "pressure": {"method": "The static pressure at that density, in r²SCAN+rVV10 by our DFT code.", "known_error": "It was within 1.5 GPa of VASP's in 19 films. It depends on the quench, and isn't a prediction of a deposited film's stress.", "gpa": -7.1}, "thermal_conductivity": {"method": "Calculated by the harmonic theory of Allen and Feldman, in r²SCAN+rVV10 without spin, by our plane-wave PAW DFT code. That relaxed each cell's atoms again at its volume, to 0.003 eV/Å, and found its force constants by perturbation theory, at 500 eV and the k-point (¼, ¼, ¼). They were interpolated to 4×4×4 wavevectors, with the long-ranged forces of the Born charges. Those forces are left out in cells 1, 2, 3, 5 and 6, where the filled and empty levels at that k-point, which may be a defect's, lie within 0.5 eV, and the levels there are smeared by 0.05 eV. A mode's diffusivity sums its couplings to the others by the heat flux, and we gave that sum's delta function a Gaussian's standard deviation of 1.9 to 2 meV, which is four spacings of the lower half of the modes. The modes have Bose–Einstein statistics, and the structure is frozen at every temperature. Anharmonicity, the long free paths of sound waves, any electrons' heat and a film's interfaces are left out.", "known_error": "It failed its check, and can read far too low. For 17 films of silicon nitride, silicon and carbon at room temperature, it gave a median 0.7 of the measured value, and 0.4 to 1.0 for eight in ten. It told them apart no better than one constant does. Hydrogenated silicon came out at a third of the measured value, and a bulk diamond-like carbon at under a tenth. Three carbon films read 0.8 to 1.5 at room temperature, and 0.4 to 0.9 at 100 K.", "numerical_tests": "In tests on ten networks' cells, more k-points moved the value at 300 K by 1% or less, and the Born charges' forces by up to 3%. Twice the atoms raised silicon's by 11%. VASP's force constants, with our own sum, agreed within about 1% in one cell.", "cautions": ["Some of these results are doubtful; see the notes after them."], "at_300_k_w_per_m_k": 1.13, "its_standard_error_over_the_cells": 0.02, "by_cell_at_300_k_w_per_m_k": {"1": 1.18, "2": 1.15, "3": 1.08, "4": 1.09, "5": 1.08, "6": 1.17}, "thermal_diffusivity_at_300_k_mm2_per_s": 0.536, "by_temperature_w_per_m_k": {"100 K": 0.379, "150 K": 0.631, "200 K": 0.841, "250 K": 1.0, "300 K": 1.13, "400 K": 1.29, "500 K": 1.38, "600 K": 1.44}, "notes_on_the_results": {"cautions": ["In every cell, halving or doubling the Gaussian changes the value at 100 K by 18 to 24%."]}}, "minimum_thermal_conductivity": {"method": "Cahill and Pohl's formula, for comparison, with the speeds of sound from Voigt's averages of VASP's r²SCAN+rVV10 elastic constants. For those a learned potential proposed how the ions follow a strain.", "known_error": "For 17 films, the value at 300 K was a median 0.75 of the measured one, and 0.55 to 1.5 for eight in ten. It told them apart no better than one constant does.", "longitudinal_and_transverse_speeds_km_per_s": [10.6, 6.64], "at_300_k_w_per_m_k": 1.7, "at_high_temperature_w_per_m_k": 2.8}, "thermodynamics": {"method": "Our harmonic sums over the same r²SCAN+rVV10 modes of our DFT code, at constant volume.", "known_error": "They weren't checked against measurements. They leave out anharmonicity, expansion, the glass transition and the configurational entropy.", "heat_capacity_j_per_g_k": {"100 K": 0.203, "150 K": 0.433, "200 K": 0.674, "250 K": 0.894, "300 K": 1.08, "400 K": 1.37, "500 K": 1.55, "600 K": 1.68}, "vibrational_entropy_at_300_k_j_per_k_and_mole_of_atoms": 8.77, "zero_point_energy_mev_per_atom": 116.0}, "vibrations": {"method": "Our sums over the same harmonic r²SCAN+rVV10 modes and Allen–Feldman diffusivities of our DFT code, with the cells pooled. A participation ratio is 1 where all atoms share a mode's energy equally.", "known_error": "They weren't checked against measurements. In four cells of various glasses, VASP's wavenumbers agreed within about 5 cm⁻¹ (root mean square). So small a cell describes the lowest band poorly, and overstates a localised mode's participation ratio.", "columns": ["per cent of the modes", "their mean diffusivity in mm²/s", "per cent of the conductivity at 300 K", "their mean participation ratio at Γ", "per cent of the infrared intensity at Γ, by the Born charges of cell 4"], "by_wavenumber_per_cm": {"0 to 100": [0.5, 4.116, 7.9, 0.12, 0.0], "100 to 200": [4.8, 1.05, 17.1, 0.28, 1.7], "200 to 300": [8.3, 0.753, 19.6, 0.38, 2.4], "300 to 400": [11.0, 0.599, 18.5, 0.43, 5.0], "400 to 500": [12.5, 0.485, 14.8, 0.48, 5.9], "500 to 600": [13.5, 0.374, 10.3, 0.46, 5.8], "600 to 700": [12.2, 0.302, 6.2, 0.43, 6.7], "700 to 800": [9.9, 0.242, 3.2, 0.38, 10.3], "800 to 900": [8.6, 0.167, 1.5, 0.3, 8.4], "900 to 1000": [7.1, 0.111, 0.6, 0.21, 13.6], "1000 to 1100": [5.3, 0.067, 0.2, 0.13, 11.4], "1100 to 1200": [3.4, 0.034, 0.1, 0.08, 13.6], "1200 to 1300": [1.6, 0.015, 0.0, 0.05, 9.3], "1300 to 1400": [0.8, 0.005, 0.0, 0.03, 6.0], "1400 to 1500": [0.2, 0.0, 0.0, 0.02, 0.0], "2100 to 2200": [0.1, 0.0, 0.0, 0.02, 0.0]}}, "notes_on_the_results": {"remarks": ["The cells that count have small voids, as 3% of their volume lies over 2.5 Å from any atom."]}, "run_times": ["r²SCAN+rVV10 relaxation, perturbation theory and Allen–Feldman sums in our DFT code, 5 runs (100 atoms): 344 to 402 s each on 16 vCPUs (AMD EPYC).", "r²SCAN+rVV10 relaxation, perturbation theory with a field and Allen–Feldman sums in our DFT code (100 atoms): 511 s on 16 vCPUs (AMD EPYC)."]}